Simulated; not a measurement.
{"formula": "BaCu2SiTe4", "space_group": "I222", "property": "dielectric response", "method": {"name": "r²SCAN perturbation theory for the field, and r²SCAN+rVV10 finite displacements for the vibrations, at 0 K", "program": "dft", "known_error": "In our tests against measurements, in r²SCAN, electronic permittivities were typically 5% off (81 crystals)."}, "notes": ["HSE06, or a U, can also open a gap in a crystal that is really a metal, and an insulator's response then doesn't apply to it.", "The remaining notes are on the crystal's structure and ground state.", "The ground state's two gaps alone don't show whether spin–orbit coupling has inverted the bands.", "r²SCAN+rVV10 puts Cu's and Ag's filled d levels too high, so such a compound's gap is typically 0.6 to 1.1 eV too narrow, and can close."], "structure": {"cell": {"a": 6.984, "b": 8.055, "c": 8.692}, "sites": [["Ba", "2a", 0, 0, 0], ["Cu", "4j", 0, 0.5, 0.1469], ["Si", "2c", 0, 0, 0.5], ["Te", "8k", 0.2126, 0.1805, 0.6657]], "relaxed_in": "r²SCAN+rVV10", "starting_structure": "a calculated one from the Alexandria database"}, "values": {"static_permittivity": null, "electronic_permittivity": null, "ionic_permittivity": null, "refractive_index": null, "principal_refractive_indices": null, "birefringence": null, "reflectance_below_the_gap": null, "electronic_polarisability_Å3_per_formula_unit": null, "static_permittivity_tensor": null, "electronic_permittivity_tensor": null, "born_charges_e": null, "infrared_active_frequencies_cm-1": null, "permittivity_that_each_adds": null, "other_optical_frequencies_cm-1": null, "highest_polar_longitudinal_frequency_cm-1": null}, "ground_state": {"method": "r²SCAN+rVV10", "program": "dft", "energy_above_hull_meV_per_atom": 84, "magnetic_order": "none"}, "notes_on_the_results": {"notes": ["No permittivity is given. In r²SCAN+rVV10 the crystal has no gap, so it screens a steady field completely.", "The crystal has no gap in r²SCAN+rVV10, and a separate run found one of 0.55 eV in HSE06. Band gap in HSE06, with spin–orbit coupling: 0.58 eV, against 0.55 eV without it."]}}